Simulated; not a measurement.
{"formula": "Ca2ScTaO6", "space_group": "P2_1/c", "property": "Seebeck coefficient against doping and temperature", "of": {"carriers": "electrons"}, "method": {"name": "Boltzmann equation at a constant relaxation time, on r²SCAN's bands with spin–orbit coupling", "program": "The DFT code and BoltzTraP2 26.3.1", "known_error": "In our only tests with gaps over 1 eV in r²SCAN, on three oxides and TiCoSb, whose gaps reach 2.2 eV, it fell short of all 14 measured coefficients, typically by a third."}, "notes": ["BoltzTraP2 interpolated the bands from 193 k-points that symmetry leaves distinct, and misses further points near the edges by about 2 meV.", "Each mass is that of one parabolic band with as many electrons and the same conductivity or Seebeck coefficient.", "The values without an axis are for grains of all orientations side by side. In so low a symmetry the axes are the conductivity's principal ones, which are found anew at each doping and temperature.", "While one sign of carrier conducts, the coefficient depends on how the relaxation time changes with energy, and not on its length. The second set of values has scattering in proportion to the density of states, which in doped crystals missed measurements by more, nearly always falling short, and sometimes had the wrong sign.", "Doping only moves the Fermi level in the static crystal's bands, which is crude at 10²¹ per cm³. Phonon drag and polarons are left out, and whether the crystal can be so doped or so heated isn't calculated.", "The remaining notes are on the crystal's structure and ground state.", "In a wide-gap oxide of Ti, V, Nb, Ta, Mo or W, the gap in r²SCAN is typically 0 to 15% below the measured edge of absorption, by our tests."], "structure": {"cell": {"a": 5.487, "b": 5.655, "c": 9.586, "beta": 124.97}, "sites": [["Ca", "4e", 0.2612, 0.0507, 0.7486], ["Sc", "2a", 0, 0, 0], ["Ta", "2d", 0.5, 0, 0.5], ["O", "4e", 0.1598, 0.0337, 0.2573], ["O", "4e", 0.2576, 0.6964, 0.0492], ["O", "4e", 0.3601, 0.2108, 0.0536]], "relaxed_in": "r²SCAN", "starting_structure": "a calculated one from the Materials Project"}, "values": {"net_doping_per_cm3": [1e+18, 1e+19, 1e+20, 1e+21], "seebeck_coefficient_microvolt_per_K": {"300 K": [-500, -307, -154, -85], "600 K": [-660, -464, -282, -142], "900 K": [-745, -547, -354, -181]}, "seebeck_coefficient_with_scattering_by_density_of_states_microvolt_per_K": {"300 K": [-419, -226, -67, -28], "600 K": [-534, -337, -156, -66], "900 K": [-619, -422, -233, -104]}, "seebeck_coefficient_by_axis_microvolt_per_K": {"best conducting": {"300 K": [-504, -311, -155, -82], "600 K": [-658, -462, -278, -136], "900 K": [-739, -541, -347, -187]}, "second": {"300 K": [-496, -303, -152, -89], "600 K": [-662, -466, -285, -148], "900 K": [-750, -552, -360, -174]}, "third": {"300 K": [-500, -307, -155, -85], "600 K": [-662, -465, -283, -143], "900 K": [-746, -548, -355, -182]}}, "conductivity_over_relaxation_time_1e18_per_ohm_m_s": {"300 K": [0.028, 0.28, 2.5, 23], "600 K": [0.025, 0.24, 2.4, 22], "900 K": [0.023, 0.23, 2.2, 21]}, "conductivity_over_relaxation_time_by_axis_1e18_per_ohm_m_s": {"best conducting": {"300 K": [0.03, 0.3, 2.9, 25], "600 K": [0.027, 0.27, 2.6, 24], "900 K": [0.024, 0.24, 2.4, 23]}, "second": {"300 K": [0.029, 0.29, 2.6, 23], "600 K": [0.025, 0.25, 2.4, 23], "900 K": [0.024, 0.24, 2.3, 22]}, "third": {"300 K": [0.024, 0.24, 2.2, 20], "600 K": [0.021, 0.21, 2.1, 20], "900 K": [0.02, 0.2, 2.0, 19]}}, "fermi_level_above_the_conduction_band_bottom_eV": {"300 K": [-0.08, -0.02, 0.06, 0.21], "600 K": [-0.24, -0.12, 0.01, 0.19], "900 K": [-0.43, -0.25, -0.06, 0.15]}, "conductivity_mass_in_electron_masses": {"300 K": [1.0, 1.0, 1.1, 1.2], "600 K": [1.1, 1.2, 1.2, 1.3], "900 K": [1.2, 1.2, 1.3, 1.3]}, "seebeck_mass_in_electron_masses": {"300 K": [1.1, 1.1, 1.4, 3.0], "600 K": [1.8, 1.8, 2.0, 2.8], "900 K": [2.3, 2.3, 2.4, 2.7]}, "highest_power_factor_over_relaxation_time_1e10_W_per_m_K2_s": {"300 K": 17, "600 K": 45, "900 K": 70}, "doping_at_that_power_factor_per_cm3": {"300 K": 1e+21, "600 K": 1e+21, "900 K": 1e+21}, "seebeck_coefficient_at_that_power_factor_microvolt_per_K": {"300 K": -85, "600 K": -142, "900 K": -181}, "with_a_coefficient_of_at_least_100_microvolt_per_K": {"highest_power_factor_over_relaxation_time_1e10_W_per_m_K2_s": {"300 K": 14}, "doping_at_that_power_factor_per_cm3": {"300 K": 6e+20}, "seebeck_coefficient_at_that_power_factor_microvolt_per_K": {"300 K": -100}}, "gap_of_these_bands_eV": 4.28}, "ground_state": {"method": "r²SCAN", "program": "dft", "energy_above_hull_meV_per_atom": 0, "magnetic_order": "none"}, "notes_on_the_results": {"notes": ["The bands have a gap of 4.28 eV, against a gap of 4.34 eV without spin–orbit coupling.", "Within 0.3 eV of their bottom, the conduction bands have minima at Γ (one valley), at Γ (one valley, 0.10 eV higher), at the zone-boundary point k = (0.5, 0.5, −0.5) (one valley, 0.24 eV higher) and at Γ (one valley, 0.28 eV higher). Here k is in the reciprocal axes of the conventional cell. Valleys with a barrier of under 15 meV between them count as one.", "The highest power factor is sought among the dopings of 10¹⁷ to 10²¹ per cm³ that give the coefficient the carriers' own sign, and leave the Fermi level within 0.5 eV of the gap. At 300, 600 and 900 K it is still rising at one of those limits. At 300 K its coefficient is under 100 μV/K in size, so the carriers' own conduction of heat would leave a poor thermoelectric."]}, "run_times": {"this_property": ["r²SCAN+SOC single point with band energies, 3 runs (20 atoms, 36 k-points): from 16 s (bands at 12 k-points) to 86 s (bands at 165 k-points) on 16 vCPUs (AMD EPYC), summing to 2.2 min.", "BoltzTraP2, band interpolation and Boltzmann transport (20 atoms, 22 bands, 193 irreducible k-points): 6 s on 4 vCPUs (AMD EPYC).", "BoltzTraP2, band interpolation and search for valleys (20 atoms, 22 bands, 193 irreducible k-points): 3 s on 4 vCPUs (AMD EPYC).", "Together these used 36 vCPU-minutes."]}}